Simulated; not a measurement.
{"formula": "AgGaSiS4", "space_group": "I-4", "property": "point defect", "of": {"defect": "Ga vacancy"}, "method": {"name": "r²SCAN supercell at one k-point, searched from several starting structures in PBEsol, corrected for its size, and set against HSE06's band edges", "program": "VASP 6.6.1, with our DFT code for the band edges and the permittivity, and pydefect 0.10.1 for the correction"}, "notes": ["Charges from +3 to −3 were calculated, in a supercell of 56 atoms whose images lie 11.5 Å apart. There, at one mean-value k-point, away from Γ, VASP relaxed 44 defect structures with PBEsol, and then, with r²SCAN, the best at each charge that the defect held. A relaxation stops, often at its first step in the second functional, once it is predicted to gain under 4 meV more in the first or 8 meV in the second, and that gain is counted. One that runs out of steps may have up to 50 meV left. The size correction (after Kumagai and Oba) uses a static permittivity of 8.1 to 8.2 by axis.", "At a charge of −1 or above, the vacancy's holes can bond the anions around it in many ways. So further starting structures brought those anions together, or moved one towards the empty site. The most promising new structures, if any, were also relaxed in r²SCAN, and count where it finds them clearly lower. A still lower one isn't ruled out.", "The remaining notes are on the crystal's structure and ground state.", "r²SCAN puts Cu's and Ag's filled d levels too high, so such a compound's gap is typically 0.6 to 1.1 eV too narrow, and can close."], "caution": "Some of these results are doubtful; see the notes after them.", "structure": {"cell": {"a": 5.735, "c": 9.425}, "sites": [["Ag", "2a", 0, 0, 0], ["Ga", "2b", 0, 0, 0.5], ["Si", "2c", 0, 0.5, 0.25], ["S", "8g", 0.2093, 0.253, 0.3617]], "relaxed_in": "r²SCAN", "starting_structure": "a calculated one from the Alexandria database"}, "values": {"host_band_gap_eV": 3.56, "stable_charges": [1, -1, -2, -3], "further_charges_may_be_stable": true, "transition_levels": [{"charges": "+1/-1", "above_valence_band_eV": null, "below_conduction_band_eV": null}, {"charges": "-1/-2", "above_valence_band_eV": 1.49, "below_conduction_band_eV": 2.07}, {"charges": "-2/-3", "above_valence_band_eV": 2.08, "below_conduction_band_eV": 1.47}], "formation_energy_with_fermi_level_at_valence_band_top_eV": {"+1": 1.61, "-1": 3.95, "-2": 5.44, "-3": 7.53}, "formation_energy_with_fermi_level_in_mid_gap_eV": 1.89, "growth_for_these_energies": {"favours_the_defect": "most", "chemical_potentials_from_elements_at_0_K_eV": {"Ga": -2.26}, "in_equilibrium_with": ["elemental S", "solid SiS₂ from the Materials Project", "solid AgGaS₂ from the Materials Project", "solid Ag₁₀Si₃S₁₁ from the Materials Project"]}, "opposite_growth": {"chemical_potentials_from_elements_at_0_K_eV": {"Ga": -0.57}, "in_equilibrium_with": ["elemental Ag", "solid AgGaS₂ from the Materials Project", "solid GaS from the Materials Project"], "adds_to_formation_energy_eV": 1.69}, "unpaired_electrons": {"+1": 0, "-1": 0, "-2": 1, "-3": 0}}, "ground_state": {"method": "r²SCAN", "program": "our DFT code", "energy_above_hull_meV_per_atom": 0, "magnetic_order": "none"}, "notes_on_the_results": {"notes": ["Aligned by the mean electrostatic potential, HSE06's valence-band top lies 0.53 eV below r²SCAN's, and its conduction-band bottom 0.21 eV above r²SCAN's, whose gap is 2.82 eV with the supercell's settings. Unless it is said below, a deep level stays put while those edges move, so its depth changes by that edge's shift.", "It isn't clear whether one of its orbitals shifts with a band edge from r²SCAN to HSE06, which leaves its donor level, its acceptor level and its level (+2/+1) unsettled.", "At a charge of −3, its 4 nearest S (at first 2.29 Å away) move about 0.1 Å inwards. At a charge of −2, with one unpaired electron and 43% of the atoms' spin on two S, its 4 nearest S (at first 2.29 Å away) move about 0.1 Å inwards. At a charge of −1, its 4 nearest S (at first 2.29 Å away) move by up to 0.1 Å outwards and 0.6 Å inwards, and two S have formed a bond of 2.14 Å. At a charge of +1, one S atom nearby moves 2.0 Å, into the empty site, and then has 2 S at 2.03 to 2.13 Å. At a charge of +2, with one unpaired electron and 68% of the atoms' spin on two S, one S atom nearby moves 2.2 Å, into the empty site, and then has 2 S at 2.03 to 2.11 Å.", "At a charge of +3 it or the atoms near it can rearrange, but the best such structure that was found misses being stable by 0.19 eV where it comes nearest: one S atom nearby moves 2.4 Å, into the empty site, and then has 3 S at 2.12 to 2.17 Å.", "At a charge of +1 the defect can capture an electron from the conduction-band bottom, which frees 1.93 eV. Its luminescence isn't settled, since its level (+1/0) turns on whether one of its orbitals moves with a band edge, which is in doubt, so these numbers are only for information. The atoms then move, by 11.1 amu^½ Å in mass-weighted distance, and give 0.88 eV to phonons, so the emission peaks at 1.04 eV. Of that relaxation, 0.09 eV is the correction for the cell's size, mostly for the ions' polarisation beyond it. The motion and its forces are only those within the cell. By the forces that set off that motion, the phonons' mean energy is 26 meV, and so the Huang–Rhys factor is 34. That makes the band 0.36 eV wide at half its height in the cold, and 0.52 eV at 300 K. The two states' parabolas cross 0.31 eV up, which is the classical barrier to capture without light. Any error in HSE06's gap passes into these energies. This capture is at the level (+1/0), 1.63 eV above the valence-band top and 1.93 eV below the conduction-band bottom. That isn't among the levels above, since the state at a charge of 0 misses being stable by 0.46 eV where it comes nearest. In that state, with one unpaired electron and 59% of the atoms' spin on one Ag, one Si and one S, one S atom nearby moves 2.0 Å, into the empty site, and then has 2 S at 2.03 to 2.13 Å, while one other S atom moves 1.2 Å towards the site.", "The energy at a charge of +2 turns on whether one of its orbitals shifts with a band edge from r²SCAN to HSE06, so neither that nor its levels are settled. With the Fermi level at the valence-band top, Si on Ga's site and a distant vacancy of Si together cost 1.0 eV less, so there this vacancy may turn into such a pair. With the Fermi level at the conduction-band bottom, Ag on Ga's site and a distant vacancy of Ag together cost 1.5 eV less, so there this vacancy may turn into such a pair. Whether a charge more positive than +1 is stable isn't known, since that turns on an energy that this method can't give.", "These numbers aren't settled, and are only for information. With the Fermi level at the valence-band top, the formation energy came out at 1.32 eV at a charge of +3, 1.13 eV at +2 and 3.25 eV at 0. Counted from the valence-band top, the runs put the level (+2/+1) at 0.48 eV and the level (+1/−1) at 1.17 eV.", "With the Fermi level less than 1.05 eV below the conduction-band bottom its energy is below zero, so it would form until it had pushed the Fermi level back.", "The size correction reaches 2.5 eV, so the energy at a charge of −3 is less sure. Only the nearest neighbours are listed, so longer bonds may be left out. HSE06 often makes so wide a gap too narrow, by a few tenths of an eV or, in the widest, by over 2 eV, so levels may lie further from one edge or both than is given, and one just inside the true gap may be missed. The edges' error also passes into the formation energies of charged states, and of those with a shallow or localised carrier."], "on_the_method": {"known_error": "This sort of defect wasn't checked systematically, but donors' levels deeper than 0.1 eV were 0.4 eV from measured ones on average, and anion vacancies' 0.6 eV; formation energies were 0.5 eV off for Schottky and Frenkel pairs, nearly all in halides, and a like calculation of neutral oxygen vacancies was 0.8 eV off."}}, "run_times": {"this_property": ["Our DFT code, r²SCAN single point (7 atoms, 4×4×4 k-mesh): 6 s on 4 vCPUs (AMD EPYC).", "Our DFT code, HSE06 single point with band energies (7 atoms, 4×4×4 k-mesh, bands at 3 k-points): 27 s on 16 vCPUs (AMD EPYC).", "Our DFT code, r²SCAN single point with band energies (7 atoms, 5×5×5 k-mesh, bands at 4 k-points): 7 s on 4 vCPUs (AMD EPYC).", "Our DFT code, r²SCAN DFPT Γ-point phonons, permittivity and Born charges with their ground state (7 atoms, 4×4×4 k-mesh, further k-points of its own for the field's response): 15 s on 16 vCPUs (AMD EPYC).", "pydefect, finite-size charge corrections, 58 runs: 2 to 3 s each on 4 vCPUs (Intel Xeon), summing to 1.9 min.", "Its runs, timed or not, include those on the perfect crystal, and any on an element, but not those behind its hull of competing phases."]}}